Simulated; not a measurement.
{"formula": "CePtSnH2", "space_group": "P6_3/mmc", "property": "band gap", "method": {"name": "HSE06, without phonons or spin–orbit coupling", "program": "dft", "known_error": "In our tests HSE06 closed several narrow gaps, of up to 0.3 eV, and an optical one of 0.75 eV. A zero can also be false where the real crystal has a lower symmetry."}, "notes": ["The run keeps the crystal's symmetry, so it could miss a gap that needs orbitals or charges to order.", "The remaining notes are on the crystal's structure and ground state.", "r²SCAN leaves the 4f electron of trivalent Ce at the Fermi level, which can make an insulator a metal. A partly filled 4f shell has several states in r²SCAN, and a calculation can end in one that is up to 0.1 eV per atom above the lowest.", "r²SCAN can give a metal moments that are too large, or that the real one lacks, and can choose the wrong order."], "caution": "The crystal's structure or ground state is in some doubt; see the notes after the results.", "structure": {"cell": {"a": 4.606, "c": 8.489}, "sites": [["Ce", "2a", 0, 0, 0], ["Pt", "2c", "1/3", "2/3", 0.25], ["Sn", "2d", "1/3", "2/3", 0.75], ["H", "4f", "1/3", "2/3", 0.05]], "relaxed_in": "r²SCAN", "starting_structure": "a calculated one, made by putting other elements into a structure from the Materials Project or the Crystallography Open Database and relaxing it with the learned potential PET-OMat"}, "values": {"band_gap_eV": 0.0}, "ground_state": {"method": "r²SCAN", "program": "dft", "energy_above_hull_meV_per_atom": 0, "band_gap_eV": 0.0, "band_gap_with_spin_orbit_eV": 0.0, "magnetic_order": "ferromagnetic", "kind_of_order_is_decided_in_this_method": false}, "notes_on_the_results": {"notes": ["Neither spin has a gap at the Fermi level in HSE06.", "The remaining notes are on the crystal's structure and ground state.", "The magnetic order is undecided, since the lowest states are too close to rank with confidence."]}, "run_times": {"this_property": ["HSE06 single point with band energies, 2 runs (10 atoms, 144 k-points, bands at 6 k-points, spin-polarised): 4.9 to 5.8 min each on 16 vCPUs (Intel Xeon).", "PBEsol+U single point, 2 runs (10 atoms, 32 k-points, spin-polarised): 10 to 14 s each on 4 vCPUs (Intel Xeon).", "PBEsol+U search for the lowest filling of the orbitals (10 atoms, 32 k-points, spin-polarised, light settings): 13 s on 4 vCPUs (Intel Xeon).", "Together these used 2.9 vCPU-hours."]}}